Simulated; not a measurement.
{"compound": "Cu3(C11H24N3)2(NMe2)", "formula": "C24H54Cu3N7", "g_per_mol": 631.4, "ligands_with_charges_guessed_from_their_bond_lengths": {"C11H24N3": "CN(C)C(=NC(C)(C)C)[N-]C(C)(C)C, bound by 2 N to 2 metal atoms", "NMe2": "C[N-]C, bound by 1 N to 2 metal atoms"}, "crystal": "The start is a measured structure (at 150 K, Alexander M. Willcocks et al., 2012, doi:10.1021/ic201602m; COD 4327782). As it's used here, it's in P2_1/c and is made of molecules, with 4 C24H54Cu3N7 in a primitive cell.", "method": "Plane-wave PAW DFT in VASP 6.6.1, at 520 eV, without spin–orbit coupling. rev-vdW-DF2 relaxed the crystal, with its cell and in its starting symmetry unless a mode at Γ proved clearly unstable, and the free molecule. r²SCAN-D4, r²SCAN+rVV10 and, in all but the dearest crystals, PBE0-D4 are single points on those structures. The compound is taken to stay this crystal and to evaporate whole: melting, other crystal forms, the loss of a ligand and decomposition weren't calculated, so a value doesn't show that it can be sublimed. Each molecule is in a cube that keeps it over 9 Å from its images, with a dipole correction. The crystal's k-mesh is 2×1×1 for its energies, in a primitive cell of 13.6×14.5×15.6 Å, and repeats over at least 10.5 Å for its relaxation. PBE0's exact exchange is cut off at 7 Å in both phases. No larger or smaller molecule was tried in the vapour. Its vibrations weren't calculated, so it has no vapour pressure, and the crystal's stability is untested.", "known_errors": ["In a check against measurements, rev-vdW-DF2 met our marks for enthalpies and temperatures, but missed our mark for changes between like compounds. They're mostly halides, carbonyls, cyclopentadienyls and β-diketonates, with no amide or alkoxide. Some vibrations, single points and gases' shapes were redone after its first scores.", "On 69 measured crystals the enthalpy's mean error was 13% in rev-vdW-DF2, 13% in r²SCAN-D4, 19% in r²SCAN+rVV10 and 11% in PBE0-D4, with biases of +8%, +3%, +17% and +3%. Part of that is the measurements', as two of one compound differ by 13% on average, in the 39 that have several. In rev-vdW-DF2 the change between 92 like pairs was off by 14 kJ/mol (81% of its mean size), with the right sign in 40 of the 53 changes of 10 kJ/mol or more.", "On 29, the kelvins at which a measured pressure is reached were off by 8%, 12%, 8% and 12%, in that order of methods, and the pressures by a mean 1.0, 1.6, 1.0 and 1.7 powers of ten. For the 16 metal-organics, hypothetical packings included, log10 of the calculated pressure over the measured one averaged +1.2, +1.9, +0.1 and +2.4, and 9 M(acac)3's entropies of sublimation were 12 to 20% too high, which r²SCAN+rVV10's high enthalpies offset.", "Hypothetical packings were off by 24% in 25 enthalpies and 15% in 6 temperatures, in rev-vdW-DF2. The worst temperature, ZrBr4's, was off by -44%.", "A second DFT program, our DFT code, repeated 44 early crystals' static energies on the same structures. It differed by a mean 1.5% in r²SCAN+rVV10, but was always lower in rev-vdW-DF2: by 4 to 7% for compounds with carbon, and by up to 18% for halides.", "In small crystals, 680 eV (six tested) or finer grids (five) moved the static energies by 0.6% at most. Another 3 Å on the least vacuum and the mesh's least repeat (eleven) moved them by up to 0.3%, or 2% in SbI3. A larger cell for the vibrations moved six crystals' entropies by up to 1.6%, and their lowest optical modes by up to 7%, but in 39 whose first cell had forces of over 0.04 eV/Å it moved the entropy by up to 6%, and in 17 of those a low mode by 10 to 58%. ", "For a random 30 early molecules of over 35 atoms, a longer search of the gas's shapes, from another seed, gained at most 0.6 kJ/mol (0.3% of the static energy). "], "spin": {"net_unpaired_electrons": "0", "about": "No other spin of the crystal's own molecule was calculated."}, "sublimation": [{"change": "Cu3(C11H24N3)2(NMe2), crystal → Cu3(C11H24N3)2(NMe2), gas", "static_energy_kJ_per_mol": {"rev-vdW-DF2": 150.6, "r²SCAN-D4": 133.0, "r²SCAN+rVV10": 156.2, "PBE0-D4": 123.6, "range": "32.6 kJ/mol, 23% of their mean size"}, "enthalpy_at_298_K_kJ_per_mol_guessed_as_2RT_less": {"rev-vdW-DF2": 145.7, "r²SCAN-D4": 128.1, "r²SCAN+rVV10": 151.2, "PBE0-D4": 118.6, "range": "32.6 kJ/mol, 24% of their mean size"}}], "parts_of_the_first_static_energy_kJ_per_mol": {"parting_the_rigid_molecules_in_rev-vdW-DF2": 161.3, "their_relaxing_in_the_gas_in_rev-vdW-DF2": -10.7, "the_D4_term_of_r²SCAN-D4": 103.0, "the_D4_term_of_PBE0-D4": 155.1}, "in_rev-vdW-DF2": {"mean_bonds_Å": {"measured": {"Cu–N": 1.889, "Cu to Cu (bridged, and perhaps no bond)": 2.711}, "relaxed_crystal": {"Cu–N": 1.889, "Cu to Cu (bridged, and perhaps no bond)": 2.669}, "gas": {"Cu–N": 1.888, "Cu to Cu (bridged, and perhaps no bond)": 2.667}}, "crystal": {"density_g_per_cm3": 1.37, "short_contacts_between_molecules_Å": {"H···H": 2.01, "C···H": 2.79, "C···C": 3.54, "Cu···C": 3.65}, "space_group": "P2_1/c", "hall_symbol": "-P 2ybc", "cell_Å_and_degrees": [13.57, 15.569, 19.02, 90.0, 130.367, 90.0], "fractional_sites": "Cu 0.8238 0.7958 0.1844; Cu 0.0603 0.8628 0.3164; Cu 0.8798 0.8591 0.3346; N 0.9942 0.8406 0.0771; N 0.5358 0.7262 0.1780; N 0.8659 0.8551 0.1209; N 0.7274 0.7232 0.1986; N 0.0834 0.8248 0.2337; N 0.7059 0.8290 0.2737; N 0.0477 0.9081 0.4027; C 0.9820 0.8406 0.1443; C 0.6579 0.7593 0.2187; C 0.9060 0.7929 0.9919; C 0.0924 0.8893 0.0859; C 0.4412 0.7156 0.0791; C 0.4962 0.7005 0.2291; C 0.7304 0.9720 0.0985; C 0.6470 0.8727 0.9684; C 0.8203 0.9823 0.0196; C 0.8772 0.6068 0.2472; C 0.6687 0.6087 0.0852; C 0.6745 0.5711 0.2165; C 0.2137 0.7103 0.3433; C 0.1676 0.7040 0.1947; C 0.3182 0.8173 0.3132; C 0.6911 0.9837 0.2835; C 0.6313 0.8877 0.3544; C 0.4857 0.9042 0.1807; C 0.7691 0.9190 0.0512; C 0.7322 0.6292 0.1859; C 0.1930 0.7660 0.2677; C 0.6264 0.8973 0.2715; C 0.1424 0.8780 0.4984; C 0.0450 0.0027 0.4027; H 0.8415 0.7536 0.9948; H 0.9605 0.7493 0.9817; H 0.8463 0.8348 0.9301; H 0.1457 0.9297 0.1479; H 0.0461 0.9315 0.0251; H 0.1624 0.8482 0.0895; H 0.4791 0.7423 0.0473; H 0.3515 0.7505 0.0517; H 0.4141 0.6475 0.0575; H 0.5761 0.7101 0.3030; H 0.4703 0.6314 0.2177; H 0.4105 0.7364 0.2088; H 0.6930 0.9291 0.1227; H 0.6546 0.0192 0.0500; H 0.8148 0.0066 0.1588; H 0.6683 0.8341 0.9313; H 0.5701 0.9191 0.9195; H 0.6104 0.8292 0.9927; H 0.9149 0.0083 0.0795; H 0.8299 0.9535 0.9716; H 0.7526 0.0367 0.9838; H 0.9225 0.6457 0.2263; H 0.8907 0.5381 0.2407; H 0.9272 0.6216 0.3201; H 0.5636 0.6196 0.0375; H 0.6858 0.5409 0.0789; H 0.7109 0.6497 0.0633; H 0.7118 0.5883 0.2863; H 0.7034 0.5044 0.2187; H 0.5683 0.5724 0.1690; H 0.2259 0.7516 0.3957; H 0.3007 0.6699 0.3777; H 0.1298 0.6682 0.3139; H 0.0721 0.6732 0.1561; H 0.2414 0.6529 0.2297; H 0.1725 0.7348 0.1451; H 0.3144 0.8550 0.2626; H 0.4020 0.7736 0.3484; H 0.3347 0.8619 0.3650; H 0.7925 0.9848 0.3484; H 0.6896 0.9957 0.2257; H 0.6397 0.0366 0.2863; H 0.5821 0.8294 0.3502; H 0.5844 0.9432 0.3584; H 0.7329 0.8855 0.4189; H 0.4819 0.9052 0.1210; H 0.4448 0.9653 0.1811; H 0.4224 0.8526 0.1705; H 0.1503 0.8074 0.5005; H 0.2395 0.9057 0.5330; H 0.1143 0.8971 0.5394; H 0.0196 0.0273 0.4440; H 0.9733 0.0273 0.3318; H 0.1408 0.0299 0.4330"}, "gas": {"Cu3(C11H24N3)2(NMe2)": {"search": "The learned potential OrbMol-v2 relaxed 40 shaken starts, with any groups turned, and no other isomer tried. DFT relaxed the shape that it has in the crystal's start, and the potential's lowest. They ended within 0.3 kJ/mol.", "ligand_atoms_at_bonding_distance": "Cu has 2 N (×3)", "dipole_D": 1.99, "structure_Å": "Cu 0.453 -0.227 -0.569; Cu -0.313 -0.352 1.998; Cu -1.559 1.288 0.350; N 3.386 -1.968 1.630; N -1.738 1.143 -3.697; N 2.088 -0.428 0.362; N -0.778 -0.227 -2.004; N 1.053 -1.642 2.040; N -1.537 1.884 -1.433; N -1.745 0.873 2.188; C 2.170 -1.343 1.349; C -1.355 0.935 -2.371; C 4.176 -2.588 0.590; C 3.946 -2.024 2.960; C -0.824 0.912 -4.793; C -3.063 1.582 -4.068; C 2.445 1.921 -0.074; C 3.787 0.248 -1.331; C 4.247 0.714 1.113; C -1.327 -2.480 -1.327; C -0.009 -2.138 -3.406; C -2.480 -1.598 -3.329; C 0.922 -2.953 4.163; C -0.756 -3.234 2.365; C 1.517 -4.145 2.004; C -0.734 3.980 -0.495; C -2.921 3.952 -1.656; C -0.754 3.763 -2.961; C 3.158 0.560 0.039; C -1.154 -1.563 -2.553; C 0.741 -2.976 2.634; C -1.501 3.356 -1.680; C -3.028 0.252 2.551; C -1.473 1.999 3.093; H 3.627 -2.552 -0.359; H 4.367 -3.650 0.845; H 5.160 -2.099 0.452; H 4.016 -3.057 3.353; H 3.335 -1.423 3.644; H 4.972 -1.605 2.952; H 0.166 0.655 -4.398; H -0.730 1.830 -5.406; H -1.162 0.099 -5.466; H -3.066 2.582 -4.544; H -3.705 1.609 -3.179; H -3.503 0.871 -4.794; H 1.657 1.873 -0.846; H 3.158 2.716 -0.350; H 1.965 2.186 0.882; H 4.370 -0.682 -1.315; H 4.458 1.065 -1.643; H 2.991 0.145 -2.087; H 3.796 0.837 2.111; H 4.951 -0.126 1.145; H 4.831 1.622 0.895; H -0.395 -2.504 -0.737; H -1.572 -3.509 -1.639; H -2.131 -2.103 -0.674; H 0.136 -1.572 -4.336; H -0.217 -3.186 -3.675; H 0.931 -2.107 -2.832; H -3.279 -1.096 -2.760; H -2.778 -2.649 -3.470; H -2.415 -1.142 -4.324; H 1.974 -2.864 4.460; H 0.523 -3.878 4.608; H 0.369 -2.099 4.587; H -1.370 -2.420 2.788; H -1.069 -4.181 2.833; H -0.958 -3.292 1.286; H 2.570 -4.183 2.309; H 1.472 -4.091 0.904; H 1.050 -5.092 2.315; H -1.220 3.716 0.460; H 0.303 3.620 -0.465; H -0.724 5.078 -0.585; H -3.523 3.639 -2.518; H -2.872 5.053 -1.662; H -3.439 3.635 -0.737; H 0.218 3.246 -3.023; H -0.558 4.846 -2.931; H -1.318 3.557 -3.879; H -3.249 -0.592 1.881; H -3.011 -0.128 3.593; H -3.861 0.979 2.475; H -2.270 2.769 3.029; H -0.514 2.474 2.838; H -1.420 1.663 4.149"}}}, "run_times": ["r²SCAN single point on a molecule, to choose its spin, in VASP (88 atoms): 66 s on 32 vCPUs (AMD EPYC).", "rev-vdW-DF2 relaxation of a crystal and its cell in VASP (352 atoms): 4,381 s on 32 vCPUs (AMD EPYC).", "single points on a crystal, up to r²SCAN+rVV10, in VASP (352 atoms): 1,578 s on 32 vCPUs (Intel Xeon).", "single points on a crystal, up to PBE0, in VASP (352 atoms): 12,067 s on 32 vCPUs (AMD EPYC).", "rev-vdW-DF2 single point on a molecule in its crystal's shape, in VASP (88 atoms): 237 s on 32 vCPUs (Intel Xeon).", "a search of a molecule's shapes, with the learned potential OrbMol-v2 (88 atoms): 295 s on 8 vCPUs (AMD EPYC).", "rev-vdW-DF2 relaxation of a molecule in VASP, 2 runs (88 atoms): 1,000 to 1,194 s each on 32 vCPUs (AMD EPYC).", "single points on a molecule, up to r²SCAN+rVV10, in VASP (88 atoms): 965 s on 32 vCPUs (Intel Xeon).", "single points on a molecule, up to PBE0, in VASP (88 atoms): 936 s on 32 vCPUs (AMD EPYC)."]}